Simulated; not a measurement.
{"material": "amorphous SiO₂/largely crystalline HfO₂ with an oxide layer of Pr, at 10.9×10¹⁴ cations/cm²", "family": "thinner and thicker dipole layers between amorphous silica and largely crystalline hafnia", "design": {"dopant": "Pr", "codopant": null, "share": 50, "cations": 12}, "added_cations_1e14_per_cm2": {"Pr": 10.88}, "method": "Learned potentials made this structure. NEP89 quenched the two films, and PET-MAD relaxed them, and then, with every mass set to 25 u, melted the middle of the stack at 5000 K, held it at 3200 K for 4.5 ps, cooled it to 1400 K in 9 ps and then to 100 K, and relaxed it. r²SCAN in our DFT code at 500 eV (PAW, Γ point, dipole correction) then relaxed it for up to 12 steps, towards 0.12 eV/Å. Atoms tagged 0 stayed where the potentials put them, and those tagged 2 moved as one body. The undoped stacks' and crystalline oxides' values were calculated beforehand in our DFT code, with the same PAW files. A threshold shift is the vacuum step of a blank, which is the same stack with a layer of HfO₂, less this stack's. The learned potential is poor for open 4f shells, so it melted La in place of Pr, and only the DFT relaxation tells the two apart. There Pr is trivalent, with its 4f electrons held in the core, so their levels are left out of the gap. The blank's layer has as many cations as this one. What HSE06 adds to the blank is taken from a blank with eight. No cell was tested for whether bonds still join the silica to the hafnia.", "check_against_measurements": "At this dose the method failed its check. With La, Al and Y, mean shifts from the blank were 0.37 V off, where predicting no shift gives 0.29, though the three came out in the measured order. From the stack with no layer, which wasn't the check's zero, they were 0.20 V off. The measured values were interpolated or scaled from other doses, and the other elements and quantities are unchecked at this one. No measured shift was compared for Pr.", "limits": "There is no silicon channel, gate metal or fixed charge, and the layer was put at the interface by hand. The potentials have no explicit long-range electrostatics. PET-MAD's energies favour large dipoles more than r²SCAN's do, so it probably exaggerates differences between layers. The slab's free faces can set its gap. The melt's height is fixed by an assumed volume for each oxide, which the added thickness mostly repeats.", "note": "This is one small glass. Its step scatters from glass to glass by 0.6 to 1.2 V, depending on the layer, so only the mean of many is a prediction. A state's shares are as our DFT code divides it among the atoms, and another division would give other shares.", "caution": "Some of these results are doubtful; see the notes after them.", "zero_of_the_shifts": "The blank only adds HfO₂ to HfO₂, which should shift nothing, yet its vacuum step lies 0.41 ± 0.05 V from that of the stack with no layer, for an unknown cause. So the zero of these shifts is unsure by about that much, and those from the blank were mostly more negative than the measured ones.", "threshold_shift_of_all_cells_V": {"mean": -0.858, "standard_error": 0.08, "cells": 127, "mean_from_the_stack_with_no_layer": -0.445}, "r2SCAN": {"vacuum_step_hafnia_less_silica_eV": 0.082, "slab_gap_eV": 3.58, "highest_filled_state_shares": {"Si": 0.01, "O": 0.94, "Hf": 0.03, "Pr": 0.02}, "lowest_empty_state_shares": {"Si": 0.29, "O": 0.66, "Hf": 0.0, "Pr": 0.05}, "threshold_shift_V": -1.805, "largest_force_left_eV_per_angstrom": 0.534, "dopants": {"Pr": {"effective_coordination_number": 5.66, "oxygen_bond_angstrom": 2.433, "share_of_its_oxygens_on_Si": 0.4, "share_of_its_oxygens_on_Hf": 0.6}}, "Si_O_Si_bridges": 41, "oxygens_on_one_Si": 14, "O_O_bonds": 0}, "structure_from_the_learned_potentials": {"cell_angstrom": [10.5, 10.5, 31.0], "elements": "Si Si O O Si O O Si O Si Si Si O O O O Si Si O O O O Si O O O O O Si O Si O O O O O Si O Si O Si O O O O O O O O O Si O Si Si Si Si O Si O O O O O Si Si O O O O O O Si O O O O O O Hf O O O O O Hf O O Hf O Hf O O Hf O O O Hf Hf O Hf Hf O O Hf O O O O Hf Hf O Hf Hf Hf O O O O Hf O O O O O O O Hf O Hf Hf O O Hf O O O O Hf Hf Hf O Hf O O Pr O Pr Pr Pr O Pr Pr O O Pr O O O O O Pr O O Pr Pr O O O O O Pr O O Pr", "tags": "100111101110010111010010101001011010100111000111111010001110000100111010112212212112222221111121121222211212222121211112221111112122212121211122111111111111111111111111111111", "positions_angstrom": [[9.918, 10.138, 18.354], [10.06, 7.42, 6.336], [2.42, 7.739, 7.474], [3.652, 8.264, 9.847], [0.573, 0.287, 13.957], [0.54, 3.465, 9.432], [5.989, 5.816, 9.973], [6.4, 3.985, 6.882], [6.044, 10.235, 10.828], [2.522, 1.76, 11.968], [8.099, 2.461, 11.369], [7.18, 6.887, 6.03], [9.618, 8.591, 7.388], [4.628, 8.208, 12.258], [2.889, 2.609, 8.398], [0.66, 9.546, 9.974], [0.427, 3.691, 11.011], [7.328, 4.903, 9.602], [6.654, 5.325, 5.94], [9.858, 7.784, 11.276], [2.307, 5.9, 5.679], [6.117, 7.909, 5.299], [4.775, 5.195, 11.023], [0.992, 3.598, 6.873], [4.221, 4.02, 10.04], [8.722, 7.001, 5.47], [8.666, 6.025, 12.725], [6.251, 1.048, 8.446], [8.091, 9.01, 7.753], [8.951, 0.338, 17.244], [3.432, 8.661, 8.325], [2.194, 0.948, 10.605], [1.767, 1.177, 13.296], [0.709, 1.144, 8.32], [7.335, 3.686, 10.632], [4.889, 4.062, 7.452], [9.519, 6.204, 11.364], [2.571, 5.163, 8.153], [4.986, 8.916, 5.924], [1.929, 8.258, 11.899], [1.603, 0.18, 9.298], [10.02, 1.244, 14.756], [0.806, 8.001, 5.432], [0.138, 6.085, 7.097], [6.625, 2.439, 6.301], [3.438, 6.131, 11.178], [8.171, 1.282, 10.256], [0.328, 5.284, 11.311], [9.643, 2.941, 11.632], [8.54, 5.928, 10.067], [0.506, 8.933, 11.476], [2.778, 10.134, 8.317], [9.136, 5.878, 14.381], [1.266, 2.675, 8.207], [3.678, 4.028, 8.519], [6.469, 0.862, 6.822], [5.456, 5.075, 12.443], [3.387, 7.738, 11.366], [7.339, 2.006, 12.679], [7.447, 4.266, 8.082], [7.717, 10.283, 6.765], [4.834, 8.659, 7.53], [3.55, 8.438, 5.238], [6.992, 0.336, 9.712], [1.484, 5.181, 6.927], [7.299, 7.582, 7.515], [1.769, 3.241, 11.809], [7.808, 9.444, 9.271], [0.95, 9.647, 15.006], [5.354, 0.035, 5.897], [10.462, 9.972, 12.6], [2.321, 7.546, 5.86], [6.595, 0.658, 15.128], [2.688, 2.803, 19.872], [3.586, 4.319, 25.711], [6.031, 7.813, 25.759], [10.263, 1.016, 21.88], [6.35, 6.062, 23.947], [7.467, 0.814, 24.227], [7.702, 5.974, 19.997], [3.63, 6.058, 23.751], [0.246, 3.469, 18.491], [2.391, 7.653, 22.194], [8.884, 9.561, 23.75], [7.468, 4.313, 24.233], [8.838, 7.814, 25.708], [3.584, 0.814, 25.702], [2.219, 7.811, 24.229], [6.026, 0.809, 25.752], [1.062, 7.52, 19.345], [7.585, 0.512, 22.012], [1.814, 6.941, 17.669], [9.374, 9.786, 21.69], [5.268, 3.905, 15.376], [8.832, 0.816, 25.703], [7.683, 8.033, 22.051], [5.288, 10.119, 16.336], [10.132, 6.061, 25.336], [10.176, 7.977, 21.196], [2.219, 4.313, 24.233], [4.884, 9.559, 25.33], [6.349, 2.564, 23.945], [1.104, 9.562, 23.949], [3.82, 2.595, 21.59], [8.187, 2.934, 20.009], [6.03, 4.308, 25.762], [2.333, 5.962, 20.092], [8.878, 2.567, 23.751], [4.881, 6.06, 25.338], [2.216, 0.813, 24.231], [3.629, 2.569, 23.752], [9.049, 6.223, 21.419], [7.471, 7.811, 24.232], [1.232, 4.275, 20.146], [1.1, 6.061, 23.942], [6.588, 4.048, 18.302], [4.86, 6.259, 16.864], [10.287, 4.258, 21.57], [9.144, 2.65, 21.716], [8.836, 4.319, 25.708], [3.632, 9.559, 23.746], [1.099, 2.562, 23.941], [2.486, 0.887, 22.148], [4.957, 4.347, 21.982], [9.174, 10.404, 19.76], [4.622, 0.2, 21.087], [0.04, 2.097, 16.831], [3.924, 9.211, 17.609], [10.131, 9.561, 25.338], [3.752, 6.025, 21.565], [0.781, 7.809, 25.758], [0.775, 0.813, 25.76], [4.881, 2.562, 25.338], [4.929, 5.644, 19.845], [0.779, 4.309, 25.759], [7.737, 4.355, 22.126], [3.588, 7.812, 25.701], [3.087, 9.482, 21.665], [10.13, 2.562, 25.336], [6.4, 4.306, 20.473], [10.288, 5.893, 19.682], [6.209, 9.464, 21.427], [6.355, 9.56, 23.939], [8.878, 6.064, 23.75], [5.405, 0.184, 13.081], [9.616, 7.294, 14.946], [6.856, 8.003, 11.388], [8.511, 9.32, 15.25], [1.966, 4.123, 14.313], [4.745, 8.028, 21.287], [5.391, 6.128, 14.619], [4.493, 4.115, 17.511], [4.19, 9.579, 14.829], [2.454, 4.244, 22.02], [5.482, 7.587, 18.585], [10.269, 4.727, 14.451], [2.124, 9.235, 19.924], [4.029, 1.92, 12.363], [4.992, 1.295, 17.538], [7.202, 8.86, 13.3], [8.79, 4.89, 18.011], [10.237, 8.587, 18.161], [6.661, 8.728, 16.657], [2.386, 8.004, 15.811], [7.084, 1.331, 18.804], [2.996, 6.051, 14.616], [0.76, 0.591, 18.087], [6.59, 9.54, 19.558], [1.75, 2.815, 16.162], [8.762, 2.998, 16.72], [3.052, 0.616, 18.737], [5.399, 2.532, 20.253], [7.769, 5.385, 15.125], [7.328, 2.938, 14.863]]}, "structure_after_r2SCAN": {"cell_angstrom": [10.5, 10.5, 31.0], "elements": "Si Si O O Si O O Si O Si Si Si O O O O Si Si O O O O Si O O O O O Si O Si O O O O O Si O Si O Si O O O O O O O O O Si O Si Si Si Si O Si O O O O O Si Si O O O O O O Si O O O O O O Hf O O O O O Hf O O Hf O Hf O O Hf O O O Hf Hf O Hf Hf O O Hf O O O O Hf Hf O Hf Hf Hf O O O O Hf O O O O O O O Hf O Hf Hf O O Hf O O O O Hf Hf Hf O Hf O O Pr O Pr Pr Pr O Pr Pr O O Pr O O O O O Pr O O Pr Pr O O O O O Pr O O Pr", "tags": "100111101110010111010010101001011010100111000111111010001110000100111010112212212112222221111121121222211212222121211112221111112122212121211122111111111111111111111111111111", "positions_angstrom": [[9.189, 10.652, 17.812], [10.06, 7.42, 6.336], [2.42, 7.739, 7.474], [3.666, 8.193, 9.817], [0.342, 0.36, 13.755], [0.54, 3.461, 9.44], [5.993, 5.782, 10.043], [6.4, 3.985, 6.882], [5.929, 10.11, 10.7], [2.478, 1.666, 11.999], [8.031, 2.41, 11.421], [7.18, 6.887, 6.03], [9.618, 8.591, 7.388], [4.609, 8.043, 12.206], [2.889, 2.609, 8.398], [0.622, 9.449, 9.81], [0.379, 3.613, 11.024], [7.322, 4.864, 9.621], [6.654, 5.325, 5.94], [9.824, 7.746, 11.283], [2.307, 5.9, 5.679], [6.117, 7.909, 5.299], [4.741, 5.133, 11.055], [0.992, 3.598, 6.873], [4.243, 3.978, 10.024], [8.722, 7.001, 5.47], [8.548, 5.959, 12.641], [6.251, 1.048, 8.446], [8.091, 9.01, 7.753], [8.143, 0.591, 16.669], [3.432, 8.661, 8.325], [2.123, 0.885, 10.611], [1.824, 0.96, 13.309], [0.709, 1.144, 8.32], [7.324, 3.643, 10.629], [4.889, 4.062, 7.452], [9.493, 6.166, 11.35], [2.571, 5.163, 8.153], [4.986, 8.916, 5.924], [1.891, 8.292, 11.778], [1.575, 0.145, 9.277], [9.994, 1.57, 14.385], [0.806, 8.001, 5.432], [0.138, 6.085, 7.097], [6.625, 2.439, 6.301], [3.376, 6.047, 11.133], [8.084, 1.208, 10.329], [0.279, 5.204, 11.376], [9.59, 2.864, 11.602], [8.55, 5.895, 10.024], [0.455, 8.942, 11.354], [2.778, 10.134, 8.317], [8.681, 5.718, 14.335], [1.266, 2.675, 8.207], [3.678, 4.028, 8.519], [6.469, 0.862, 6.822], [5.343, 4.941, 12.499], [3.32, 7.657, 11.32], [7.214, 2.02, 12.698], [7.447, 4.266, 8.082], [7.717, 10.283, 6.765], [4.834, 8.659, 7.53], [3.55, 8.438, 5.238], [6.941, 0.288, 9.707], [1.484, 5.181, 6.927], [7.299, 7.582, 7.515], [1.694, 3.136, 11.854], [7.819, 9.426, 9.27], [0.31, 9.643, 14.791], [5.354, 0.035, 5.897], [10.381, 10.113, 12.302], [2.321, 7.546, 5.86], [5.931, 0.803, 14.944], [1.841, 3.281, 19.245], [2.72, 4.722, 25.145], [5.165, 8.216, 25.193], [9.425, 1.35, 21.481], [5.485, 6.464, 23.381], [6.602, 1.216, 23.661], [6.703, 6.391, 19.423], [2.764, 6.461, 23.184], [-0.618, 3.964, 17.901], [1.554, 8.07, 21.637], [8.019, 9.964, 23.184], [6.602, 4.715, 23.667], [7.973, 8.216, 25.142], [2.719, 1.217, 25.136], [1.353, 8.213, 23.662], [5.16, 1.212, 25.186], [0.137, 7.926, 18.919], [6.705, 0.916, 21.438], [0.792, 7.152, 17.295], [8.488, 10.202, 21.112], [4.047, 4.243, 15.018], [7.966, 1.218, 25.137], [6.798, 8.41, 21.461], [4.763, 10.138, 16.123], [9.267, 6.464, 24.77], [9.285, 8.39, 20.679], [1.353, 4.715, 23.667], [4.018, 9.962, 24.764], [5.484, 2.966, 23.378], [0.239, 9.965, 23.383], [2.923, 3.029, 21.027], [7.316, 3.354, 19.48], [5.164, 4.711, 25.196], [1.425, 6.416, 19.648], [8.012, 2.969, 23.184], [4.016, 6.463, 24.772], [1.35, 1.216, 23.665], [2.763, 2.972, 23.186], [8.048, 6.675, 20.878], [6.605, 8.214, 23.666], [0.345, 4.71, 19.56], [0.234, 6.464, 23.375], [5.718, 4.37, 17.728], [3.844, 6.631, 16.546], [9.518, 4.479, 21.018], [8.314, 2.974, 21.158], [7.971, 4.722, 25.142], [2.766, 9.962, 23.18], [0.233, 2.965, 23.375], [1.69, 1.301, 21.566], [4.147, 4.713, 21.497], [8.473, 11.01, 19.222], [3.721, 0.515, 20.312], [-0.611, 2.718, 16.149], [3.226, 9.443, 17.287], [9.266, 9.963, 24.772], [2.89, 6.41, 21.046], [-0.085, 8.212, 25.192], [-0.091, 1.216, 25.194], [4.015, 2.964, 24.771], [3.968, 5.852, 19.312], [-0.086, 4.712, 25.192], [6.924, 4.783, 21.56], [2.722, 8.215, 25.135], [2.224, 9.879, 21.061], [9.264, 2.965, 24.769], [5.546, 4.598, 19.959], [9.32, 6.294, 19.234], [5.347, 9.913, 20.778], [5.489, 9.963, 23.373], [8.012, 6.466, 23.184], [5.218, -0.041, 12.943], [9.122, 7.065, 15.082], [6.865, 7.96, 11.264], [8.189, 9.198, 15.24], [1.834, 4.294, 14.149], [3.922, 8.374, 20.651], [4.766, 6.578, 14.471], [3.444, 4.432, 17.332], [3.902, 9.328, 14.571], [1.622, 4.653, 21.463], [4.83, 7.76, 18.298], [9.76, 4.524, 14.613], [1.195, 9.687, 19.371], [4.02, 1.856, 12.254], [4.274, 1.51, 17.03], [7.082, 8.882, 13.183], [7.909, 5.202, 17.478], [9.43, 9.06, 17.667], [6.07, 8.584, 16.287], [1.864, 8.081, 15.622], [6.443, 1.834, 18.002], [2.44, 6.441, 14.084], [-0.025, 1.116, 17.453], [5.883, 9.908, 18.958], [1.414, 3.249, 16.129], [7.84, 3.169, 16.271], [2.283, 1.018, 18.144], [4.457, 2.921, 19.653], [7.142, 5.396, 14.816], [6.103, 3.2, 14.482]]}, "notes_on_the_results": {"known_limit": "Where our DFT code holds a lanthanide's 4f shell in the core, it uses pslibrary's PAW files with an added f projector. That projector was set by agreement with VASP, so a repeat in VASP isn't wholly independent. "}, "run_times": ["melt and quench of 2 cells with the learned potential PET-MAD, 64 runs (174 atoms): 2,315 to 6,805 s each on 4 vCPUs (AMD EPYC, Intel Xeon).", "r²SCAN relaxation in our DFT code, 128 runs (174 atoms): 188 to 1,014 s each on 16 vCPUs (AMD EPYC, Intel Xeon).", "HSE06 single point in our DFT code, 4 runs (174 atoms): 614 to 946 s each on 16 vCPUs (AMD EPYC, Intel Xeon)."]}